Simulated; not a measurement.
{"formula": "Ni2MnIn", "space_group": "Fm-3m", "property": "magnetocrystalline anisotropy and orbital moments", "method": {"name": "r²SCAN with spin–orbit coupling, by second variation with a local stand-in for r²SCAN's exchange–correlation kernel in the spins' response", "program": "dft", "known_error": "We haven't tested its orbital moments against measurements."}, "notes": ["Orbital moments are means over a site's atoms, within atomic spheres, in second variation, and positive where parallel to the atom's spin.", "The finest k-mesh has 729 points, with 43 empty bands and a smearing of 0.1 eV.", "The remaining notes are on the crystal's structure and ground state.", "r²SCAN can give a metal moments that are too large, or that the real one lacks, and can choose the wrong order."], "caution": "The crystal's structure or ground state is in some doubt; see the notes after the results.", "structure": {"cell": {"a": 6.027}, "sites": [["Ni", "8c", 0.25, 0.25, 0.25], ["Mn", "4a", 0, 0, 0], ["In", "4b", 0.5, 0.5, 0.5]], "relaxed_in": "r²SCAN", "starting_structure": "a measured one from the Crystallography Open Database"}, "values": {"anisotropy_constant_MJ_per_m3": null, "spin_magnetisation_T": 1.04, "orbital_moments_μB": {"spins along a": {"Ni": 0.034, "Mn": 0.012}}}, "measured": ["Measured: saturation moment per atom 1.143 μB (low-temperature magnetization).", "Measured: saturation moment per atom 1.028 μB (5 K, SQUID magnetometry)."], "ground_state": {"method": "r²SCAN", "program": "dft", "energy_above_hull_meV_per_atom": 49, "magnetic_order": "ferromagnetic"}, "notes_on_the_results": {"notes": ["Spin–orbit coupling is added to the collinear state by second variation. In r²SCAN the spin moments within atomic spheres are Ni 0.54, Mn 3.86 μB.", "The crystal and its order are cubic, so to second order in the coupling no direction is favoured. The fourth-order constant that is left isn't calculated. In a metal it is usually some hundredths of a MJ/m³, but can be much more where an atom has a large orbital moment.", "The remaining notes are on the crystal's structure and ground state.", "Another structure of this formula, one built by analogy with a form of Ni₂MnGa, in space group I4/mmm, lies 5 meV per atom below the crystal."]}, "run_times": {"this_property": ["r²SCAN single point with force-theorem magnetic anisotropy (4 atoms, 9×9×9 k-mesh, spin-polarised): 21 s on 4 vCPUs (Intel Xeon)."]}}